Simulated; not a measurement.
{"formula": "KHg2(SO3)Cl3", "space_group": "Cmc2_1", "property": "relaxed structure and formation energy", "method": {"name": "r²SCAN+rVV10", "program": "dft", "known_error": "On layered crystals in our tests, it missed measured formation enthalpies by 0.08 eV per atom and volumes by 1.9% on average. Its competing phases and elements may have used one too. Put on one zero, their energies agreed within 0.13 meV per atom in nine of ten, but about one magnetic run in fifty ended in another state."}, "notes": ["A learned potential took the relaxation's first steps, and DFT finished it. No distortion of lower symmetry was looked for, except any that an order of spins or orbitals brings, so the crystal may be unstable against one.", "The values with spin–orbit coupling rest on a further run, with no atom moved. All the others leave it out.", "The hull is built from a list of measured and predicted phases of these elements, in the same method. Most of those were relaxed by a learned potential and then loosely by DFT, which in a few left the potential's cell as it was.", "A label such as Hg1 counts that element's sites, in the structure's order.", "Our list of phases has no other structure of this formula, so none was compared.", "The gap in r²SCAN+rVV10 is typically 20 to 30% too narrow, by our tests."], "structure": {"cell": {"a": 5.812, "b": 21.421, "c": 6.776}, "sites": [["K", "4a", 0, 0.2359, 0], ["Hg", "4a", 0, 0.06, 0.4668], ["Hg", "4a", 0, 0.4001, 0.3641], ["S", "4a", 0, 0.1682, 0.5502], ["Cl", "4a", 0, 0.0522, 0.9426], ["Cl", "4a", 0, 0.3448, 0.6578], ["Cl", "4a", 0, 0.4645, 0.0849], ["O", "4a", 0, 0.2073, 0.3743], ["O", "8b", 0.2092, 0.1775, 0.671]], "relaxed_in": "r²SCAN+rVV10", "before_relaxation": {"source": "a calculated one from the Materials Project", "space_group": "Cmc2_1", "cell": {"a": 6.189, "b": 22.389, "c": 7.035}, "sites": [["K", "4a", 0, 0.2383, 0], ["Hg", "4a", 0, 0.0607, 0.4757], ["Hg", "4a", 0, 0.4013, 0.3524], ["S", "4a", 0, 0.1674, 0.5453], ["Cl", "4a", 0, 0.0468, 0.9345], ["Cl", "4a", 0, 0.346, 0.6314], ["Cl", "4a", 0, 0.4601, 0.0777], ["O", "4a", 0, 0.201, 0.3659], ["O", "8b", 0.198, 0.1781, 0.6602]]}}, "values": {"formation_energy_eV_per_atom": -1.277, "energy_above_hull_meV_per_atom": 55, "cohesive_energy_eV_per_atom": 3.07, "band_gap_eV": 3.08, "gap_is_direct": false, "least_direct_gap_eV": 3.29, "density_g_per_cm3": 4.93, "volume_Å3_per_atom": 21.09, "magnetic_order": "none", "formation_energy_with_spin_orbit_eV_per_atom": -1.275, "band_gap_with_spin_orbit_eV": 3.08, "least_direct_gap_with_spin_orbit_eV": 3.3, "dimensions_of_bonding": 2, "is_polar": true, "nearest_neighbours_Å": {"S–O": 1.46, "Hg–Cl": 2.32, "Hg–S": 2.39, "K–O": 2.61}, "neighbours": {"K": "7 O (5 at 2.61 to 2.83 and 2 at 3.26 Å) and 3 Cl (1 at 3.29 and 2 at 3.55 Å) [1 more Cl at 3.95 Å]", "Hg1": "1 S at 2.39 Å and 4 Cl (1 at 2.41, 2 at 3.06 and 1 at 3.23 Å) [1 more Cl at 3.56 Å]", "Hg2": "4 Cl (1 at 2.32, 1 at 2.34 and 2 at 3.13 Å, the nearest two 175° apart) and 2 O at 2.71 Å [1 more Cl at 3.26 Å]", "S": "3 O (1 at 1.46 and 2 at 1.48 Å) and 1 Hg at 2.39 Å", "Cl1": "4 Hg (1 at 2.41, 2 at 3.13 and 1 at 3.23 Å)", "Cl2": "1 Hg at 2.32 Å and 3 K (1 at 3.29 and 2 at 3.55 Å)", "Cl3": "3 Hg (1 at 2.34 and 2 at 3.06 Å)", "O1": "1 S at 1.46 Å and 3 K (1 at 2.61 and 2 at 3.26 Å)", "O2": "1 S at 1.48 Å, 1 Hg at 2.71 Å and 2 K at 2.76 and 2.83 Å"}, "shortest_distances_of_other_pairs_Å": {"K–S": 3.38}, "lowest_mixture_of_other_formulas": [{"formula": "K2S2O7", "space_group": "C2/c", "share_of_atoms": 0.471, "formation_energy_eV_per_atom": -1.855, "structure_is_from": "the Materials Project"}, {"formula": "KHg5Cl11", "space_group": "C2/m", "share_of_atoms": 0.243, "formation_energy_eV_per_atom": -1.026, "structure_is_from": "the Materials Project"}, {"formula": "HgCl", "space_group": "I4/mmm", "share_of_atoms": 0.171, "formation_energy_eV_per_atom": -0.738, "structure_is_from": "the Materials Project"}, {"formula": "HgCl2", "space_group": "Pnma", "share_of_atoms": 0.064, "formation_energy_eV_per_atom": -0.845, "structure_is_from": "the Materials Project"}, {"formula": "Hg3S2Cl2", "space_group": "I2_13", "share_of_atoms": 0.05, "formation_energy_eV_per_atom": -0.562, "structure_is_from": "the Materials Project"}], "energy_above_that_mixture_meV_per_atom": 55}, "notes_on_the_results": {"notes": ["Through its 4 Cl, Hg1 shares edges with 2 Hg, and corners with 6 Hg (Hg–Cl–Hg 97 to 144°). Through its 4 Cl and 2 O, Hg2 shares edges with 2 Hg, and corners with 4 Hg (Hg–Cl–Hg 110 to 137°) and 2 S. Through its 3 O, S shares corners with 2 Hg. That count leaves out K.", "The strongest bonds, judged by their lengths, form layers, and the shortest contact between those is Hg–Cl at 3.13 Å. The longer bonds between the layers would make it count as three-dimensional if all were about 0.1 Å shorter, so calling it layered says little about how firmly the layers hold.", "The formation energy is relative to bcc K, solid Hg, orthorhombic S₈, Cl₂ molecules and O₂ molecules.", "No moments survive from a start with parallel spins.", "The band gap is indirect, from the zone-boundary point k = (0.5, 0.5, 0.5) to Γ. The least direct gap lies at Γ. Here k is in the reciprocal axes of the conventional cell."]}, "run_times": {"relaxation_and_ground_state": ["r²SCAN+rVV10 single point, 2 runs (20 atoms): 21 s (20 k-points) and 36 s (24 k-points, spin-polarised) on 4 vCPUs (AMD EPYC).", "r²SCAN+rVV10 relaxation, 2 runs (20 atoms): 19 s (100 k-points, 2 steps) and 23 s (24 k-points, 9 steps) on 16 vCPUs (AMD EPYC).", "r²SCAN+rVV10 single point with band energies, 4 runs (20 atoms, 24 k-points): from 11 s (bands at 17 k-points) to 20 s (bands at 49 k-points) on 16 vCPUs (AMD EPYC), summing to 61 s.", "r²SCAN+rVV10+SOC single point with band energies (20 atoms, 20 k-points, bands at 12 k-points): 37 s on 16 vCPUs (AMD EPYC).", "Together these used 41 vCPU-minutes."]}}